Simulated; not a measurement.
{"formula": "Bi2(SeO3)3", "space_group": "P2_1/c", "property": "relaxed structure and formation energy", "method": {"name": "r²SCAN", "program": "dft", "known_error": "On oxides and halides in our tests, it missed measured formation enthalpies by 0.07 eV per atom and volumes by 1% on average. Its competing phases and elements may have used one too. Put on one zero, their energies agreed within 0.13 meV per atom in nine of ten, but about one magnetic run in fifty ended in another state."}, "notes": ["A learned potential took the relaxation's first steps, and DFT finished it. No distortion of lower symmetry was looked for, except any that an order of spins or orbitals brings, so the crystal may be unstable against one.", "The values with spin–orbit coupling rest on a further run, with no atom moved. All the others leave it out. In our tests on four compounds of Pb, formation energies lay 0.12 eV per atom below measured enthalpies on average without the coupling, and 0.03 below with it.", "The hull is built from a list of measured and predicted phases of these elements, in the same method. Most of those were relaxed by a learned potential and then loosely by DFT, which in a few left the potential's cell as it was.", "Without spin–orbit coupling, which lowers free atoms of Tl, Pb, Bi and Po, the cohesive energy is too high.", "A label such as Bi1 counts that element's sites, in the structure's order.", "The formation energy is relative to rhombohedral Bi, trigonal Se and O₂ molecules.", "Our list of phases has no other structure of this formula, so none was compared.", "With spin–orbit coupling a gap in r²SCAN is usually too narrow, so it needn't be nearer the real one than the gap without."], "caution": "Some of these results are doubtful; see the notes after them.", "values": {"formation_energy_eV_per_atom": -1.053, "energy_above_hull_meV_per_atom": 0, "cohesive_energy_eV_per_atom": 3.75, "band_gap_eV": 3.98, "gap_is_direct": false, "least_direct_gap_eV": 4.06, "density_g_per_cm3": 6.07, "volume_Å3_per_atom": 15.62, "magnetic_order": "none", "formation_energy_with_spin_orbit_eV_per_atom": -0.975, "band_gap_with_spin_orbit_eV": 3.26, "least_direct_gap_with_spin_orbit_eV": 3.32, "dimensions_of_bonding": 3, "is_polar": false, "nearest_neighbours_Å": {"Se–O": 1.7, "Bi–O": 2.25}, "neighbours": {"Bi1 and Bi2": "8 O at 2.25 to 2.89 Å", "Se1, Se2 and Se3": "3 O at 1.70 to 1.74 Å [SeO₃ trigonal pyramid]", "O1, O3, O4 and O5": "1 Se at 1.70 to 1.74 Å and 2 Bi (1 at 2.26 to 2.43 and 1 at 2.60 to 2.89 Å)", "O2 and O8": "1 Se at 1.70 Å and 1 Bi at 2.25 to 2.32 Å (Se–O–Bi 109 to 127°)", "O6, O7 and O9": "1 Se at 1.70 to 1.72 Å and 2 Bi at 2.43 to 2.74 Å"}, "lowest_mixture_of_other_formulas": [{"formula": "Bi2(SeO3)2(SeO4)", "space_group": "C2/c", "share_of_atoms": 0.857, "formation_energy_eV_per_atom": -1.01, "structure_is_from": "the Materials Project"}, {"formula": "Bi2O2(SeO3)", "space_group": "Aem2", "share_of_atoms": 0.114, "formation_energy_eV_per_atom": -1.202, "structure_is_from": "the Materials Project"}, {"formula": "Se", "share_of_atoms": 0.029}], "energy_above_that_mixture_meV_per_atom": -50}, "measured": ["Measured at an unlisted temperature: a = 13.491 Å, b = 4.675 Å, c = 15.304 Å and β = 117.77° (Rademacher et al., Zeitschrift für Kristallographie - New Crystal Structures 215, 339, 2000; COD 8101311). The relaxed volume is 2.4% larger. In the measured cell, the relaxed fractional coordinates put every atom within 0.06 Å of its measured place.", "Measured on Bi2(SeO3)3 (phase not stated): formation enthalpy -1403.2 kJ/mol (298 K).", "Measured on Bi2(SeO3)3 (phase not stated): formation enthalpy -1403.2 kJ/mol (298.15 K, mean of two calorimetric determinations, calorimetry).", "Measured on Bi2Se3O9 (phase not stated): formation enthalpy -1404.6 kJ/mol, or -1.0398 eV/atom (polycrystal, 298.15 K, solution calorimetry).", "Measured: volume 15.25 Å³/atom (293 K, diffraction)."], "structure": {"cell": {"a": 13.543, "b": 4.735, "c": 15.402, "beta": 117.67}, "sites": [["Bi", "4e", 0.1534, 0.1377, 0.3439], ["Bi", "4e", 0.3313, 0.1332, 0.6887], ["Se", "4e", 0.0682, 0.7165, 0.1234], ["Se", "4e", 0.3293, 0.6224, 0.5185], ["Se", "4e", 0.4286, 0.5934, 0.8673], ["O", "4e", 0.0452, 0.6505, 0.7181], ["O", "4e", 0.057, 0.0506, 0.4326], ["O", "4e", 0.1567, 0.0551, 0.6827], ["O", "4e", 0.2131, 0.7039, 0.4109], ["O", "4e", 0.288, 0.6789, 0.6061], ["O", "4e", 0.2976, 0.0359, 0.293], ["O", "4e", 0.3179, 0.2377, 0.0102], ["O", "4e", 0.4127, 0.5573, 0.3395], ["O", "4e", 0.4892, 0.0337, 0.3003]], "relaxed_in": "r²SCAN", "before_relaxation": {"source": "a measured one from the Crystallography Open Database", "space_group": "P2_1/c", "cell": {"a": 13.491, "b": 4.675, "c": 15.304, "beta": 117.77}, "sites": [["Bi", "4e", 0.1522, 0.1352, 0.3445], ["Bi", "4e", 0.3313, 0.1377, 0.6904], ["Se", "4e", 0.0677, 0.7142, 0.122], ["Se", "4e", 0.329, 0.6173, 0.5183], ["Se", "4e", 0.4293, 0.5942, 0.8691], ["O", "4e", 0.0442, 0.6531, 0.717], ["O", "4e", 0.058, 0.0506, 0.4348], ["O", "4e", 0.1546, 0.0588, 0.6807], ["O", "4e", 0.2128, 0.6971, 0.4119], ["O", "4e", 0.2884, 0.6693, 0.6072], ["O", "4e", 0.2977, 0.0314, 0.2936], ["O", "4e", 0.3207, 0.2456, 0.0097], ["O", "4e", 0.4131, 0.5519, 0.3426], ["O", "4e", 0.4882, 0.0347, 0.2999]]}}, "notes_on_the_results": {"notes": ["Through its 8 O, each Bi shares edges with 1 Bi and 2 Se, and corners with 5 Bi and 4 Se. Through their 3 O, Se1 and Se3 each share an edge with 1 Bi, and corners with 3 Bi. Through its 3 O, Se2 shares edges with 2 Bi, and corners with 2 Bi.", "The relaxed crystal is itself among the listed phases, one from the Materials Project, and the Materials Project or the COD lists a sample in its space group.", "No moments survive from a start with parallel spins.", "The band gap is indirect, from Γ to a point near k = (0.25, 0.34, 0.32). The least direct gap lies at a point near k = (0.2, 0.35, −0.6). Here k is in the reciprocal axes of the conventional cell.", "Its band edges weren't searched for again with spin–orbit coupling, so its gap with that may be too wide.", "Without spin–orbit coupling, a wide gap in r²SCAN of an oxide of Bi is typically within about 10% of the measured edge of absorption."]}, "run_times": {"relaxation_and_ground_state": ["The learned potential PET-MAD, first guess at the structure, which DFT may not use (56 atoms): 19 s on 4 vCPUs (AMD EPYC).", "r²SCAN single point, 3 runs (56 atoms): from 12 s (15 k-points) to 28 s (48 k-points) on 16 vCPUs (AMD EPYC), summing to 60 s.", "r²SCAN relaxation (56 atoms, 15 k-points, 7 steps): 27 s on 16 vCPUs (AMD EPYC).", "r²SCAN single point with band energies, 3 runs (56 atoms, 15 k-points): from 31 s (bands at 34 k-points) to 47 s (bands at 61 k-points) on 16 vCPUs (AMD EPYC), summing to 1.9 min.", "r²SCAN+SOC single point with band energies (56 atoms, 15 k-points, bands at 16 k-points): 87 s on 16 vCPUs (AMD EPYC).", "Together these used 79 vCPU-minutes."]}}